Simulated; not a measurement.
{"formula": "La4Zr3O12", "space_group": "P1", "property": "point defect", "of": {"defect": "interstitial O"}, "method": {"name": "r²SCAN supercell at one k-point, searched from several starting structures in PBEsol, corrected for its size, and set against HSE06's band edges", "program": "VASP 6.6.1, with our DFT code for the band edges and the permittivity, and pydefect 0.10.1 for the correction"}, "notes": ["Charges from 0 to −2 were calculated, in a supercell of 57 atoms whose images lie 9.5 Å apart. There, at one mean-value k-point, away from Γ, VASP relaxed nine defect structures with PBEsol, and then, with r²SCAN, the best at each charge that the defect held. A relaxation stops, often at its first step in the second functional, once it is predicted to gain under 4 meV more in the first or 8 meV in the second, and that gain is counted. One that runs out of steps may have up to 50 meV left. The size correction (after Kumagai and Oba) uses a static permittivity of 22 to 30 by axis.", "Only its likeliest places were calculated, so a lower one may have been missed. Only the nearest neighbours are listed, so longer bonds may be left out. HSE06 often makes so wide a gap too narrow, by a few tenths of an eV or, in the widest, by over 2 eV, so levels may lie further from one edge or both than is given, and one just inside the true gap may be missed. The edges' error also passes into the formation energies of charged states, and of those with a shallow or localised carrier.", "The remaining notes are on the crystal's structure and ground state.", "The gap in r²SCAN is typically 20 to 30% too narrow, by our tests."], "caution": "Some of these results are doubtful; see the notes after them.", "structure": {"cell": {"a": 6.622, "b": 6.635, "c": 6.638, "alpha": 98.03, "beta": 98.81, "gamma": 100.44}, "sites": [["La", "1a", 0, 0, 0], ["La", "1a", 0.0981, 0.2662, 0.5671], ["La", "1a", 0.4024, 0.788, 0.7201], ["La", "1a", 0.5629, 0.0938, 0.2636], ["Zr", "1a", 0.3245, 0.5352, 0.1561], ["Zr", "1a", 0.7177, 0.4068, 0.8758], ["Zr", "1a", 0.8445, 0.7008, 0.4631], ["O", "1a", 0.023, 0.3791, 0.9584], ["O", "1a", 0.1016, 0.9446, 0.6737], ["O", "1a", 0.1052, 0.5824, 0.4159], ["O", "1a", 0.275, 0.2513, 0.2676], ["O", "1a", 0.2855, 0.81, 0.0546], ["O", "1a", 0.3974, 0.4544, 0.8392], ["O", "1a", 0.5244, 0.7588, 0.4076], ["O", "1a", 0.6384, 0.0971, 0.9184], ["O", "1a", 0.663, 0.4872, 0.1846], ["O", "1a", 0.7522, 0.3183, 0.5696], ["O", "1a", 0.7701, 0.6994, 0.7692], ["O", "1a", 0.8801, 0.9529, 0.3097]], "relaxed_in": "r²SCAN", "starting_structure": "a guess, made by putting other elements into another crystal's structure, and relaxing or resizing it with learned potentials"}, "values": {"host_band_gap_eV": 5.47, "stable_charges": [0, -2], "further_charges_may_be_stable": true, "transition_levels": [{"charges": "0/-2", "above_valence_band_eV": 1.43, "below_conduction_band_eV": 4.04}], "formation_energy_with_fermi_level_at_valence_band_top_eV": {"0": 1.68, "-2": 4.54}, "formation_energy_with_fermi_level_in_mid_gap_eV": -0.93, "growth_for_these_energies": {"favours_the_defect": "most", "chemical_potentials_from_elements_at_0_K_eV": {"O": -1.1}, "in_equilibrium_with": ["the phases into which the crystal would decompose, in its place", "O₂ gas at 1000 K and 1 bar"]}, "opposite_growth": {"chemical_potentials_from_elements_at_0_K_eV": {"O": -5.8}, "in_equilibrium_with": ["the phases into which the crystal would decompose, in its place", "solid La₂O₃ from the Materials Project", "solid La₂Zr₂O₇ from the Materials Project", "solid Zr₃O from the Materials Project"], "adds_to_formation_energy_eV": 4.7}}, "ground_state": {"method": "r²SCAN", "program": "our DFT code", "energy_above_hull_meV_per_atom": 65, "magnetic_order": "none"}, "notes_on_the_results": {"notes": ["Aligned by the mean electrostatic potential, HSE06's valence-band top lies 0.70 eV below r²SCAN's, and its conduction-band bottom 0.38 eV above r²SCAN's, whose gap is 4.39 eV with the supercell's settings. Unless it is said below, a deep level stays put while those edges move, so its depth changes by that edge's shift.", "The level (0/−2) takes more than one electron at once (negative U), and there the charge −1 lies 0.15 eV higher with its hole self-trapped (and its self-interaction taken out).", "At a charge of −2, it has 1 Zr at 2.14 Å, 3 La at 2.37 to 2.43 Å and 2 O at 2.58 Å. At a charge of 0, it has 1 O at 1.48 Å.", "These energies put the crystal 65 meV per atom above its competing phases of other formulas, so it is taken as level with them, which narrows the chemical potentials' range or fixes them. From its element at 0 K, whatever else that would form, it costs 1.10 eV less.", "The following capture's numbers are only for information, and aren't settled, since one of its two states is never stable. At a charge of −1 the defect can capture an electron from the conduction-band bottom, which frees 4.19 eV. The atoms then move, by 3.0 amu^½ Å in mass-weighted distance, and give 1.37 eV to phonons, so the emission peaks at 2.82 eV. Of that relaxation, 0.35 eV is the correction for the cell's size, mostly for the ions' polarisation beyond it. The motion and its forces are only those within the cell. By the forces that set off that motion, the phonons' mean energy is 53 meV, and so the Huang–Rhys factor is 26. That makes the band 0.64 eV wide at half its height in the cold, and 0.72 eV at 300 K. The two states' parabolas cross 1.4 eV up, which is the classical barrier to capture without light. Any error in HSE06's gap passes into these energies. This capture is at the level (−1/−2), 1.28 eV above the valence-band top and 4.19 eV below the conduction-band bottom. That isn't among the levels above, since the state at a charge of −1 misses being stable by 0.15 eV where it comes nearest. In that state the hole traps itself. It is shared by two O, which close from 2.55 to 2.27 Å and hold 56% and 26% of its orbital.", "Much of the conduction-band bottom lies on La, whose 4f levels r²SCAN misplaces, so the defect's levels are less sure than usual. No run was made at a positive charge, since the search stops where PBEsol shows no level of the defect's own for more holes, so such a state isn't ruled out.", "With the Fermi level at the valence-band top, the formation energy is 3.26 eV at a charge of −1. By these runs that charge is never stable.", "O₂ is taken as no richer than at 1000 K and 1 bar, and all else is at 0 K. With the Fermi level less than 3.20 eV below the conduction-band bottom its energy is below zero, so it would form until it had pushed the Fermi level back. No growth is in equilibrium with so unstable a crystal. Its own atoms' chemical potentials are on average 0.06 eV higher than those that are used, and one element's may be many times that, which would shift the formation energies, but not the levels.", "The remaining notes are on the crystal's structure and ground state.", "Another structure of this formula, one built by analogy with a form of Y₄Zr₃O₁₂, in space group P-1, lies 24 meV per atom below the crystal."], "on_the_method": {"known_error": "This sort of defect wasn't checked systematically, but donors' levels deeper than 0.1 eV were 0.4 eV from measured ones on average, and anion vacancies' 0.6 eV; formation energies were 0.5 eV off for Schottky and Frenkel pairs, nearly all in halides, and a like calculation of neutral oxygen vacancies was 0.8 eV off."}}, "run_times": {"this_property": ["Our DFT code, r²SCAN single point (19 atoms, 36 k-points): 22 s on 4 vCPUs (AMD EPYC).", "Our DFT code, HSE06 single point with band energies (19 atoms, 3×3×3 k-mesh, bands at 6 k-points): 2.9 min on 16 vCPUs (AMD EPYC).", "Our DFT code, r²SCAN single point with band energies (19 atoms, 75 k-points, bands at 4 k-points): 12 s on 16 vCPUs (AMD EPYC).", "Our DFT code, r²SCAN DFPT Γ-point phonons, permittivity and Born charges with their ground state (19 atoms, 36 k-points, further k-points of its own for the field's response): 81 s on 16 vCPUs (AMD EPYC).", "pydefect, finite-size charge corrections, 15 runs: 2 to 4 s each on 4 vCPUs (AMD EPYC), summing to 45 s.", "Its runs, timed or not, include those on the perfect crystal, and any on an element, but not those behind its hull of competing phases."]}}